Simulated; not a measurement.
{"formula": "C8H8O5", "space_group": "P-1", "property": "effective masses", "method": {"name": "r²SCAN+rVV10 without spin–orbit coupling or phonons, as the bare bands' conductivity masses, averaged over each edge's carriers at 300 K", "program": "The DFT code and BoltzTraP2 26.3.1"}, "notes": ["A carrier's mass is the harmonic mean over directions.", "The distance to the next band is the least at one k-point, among the states within 0.1 eV of the edge.", "A density-of-states mass gives the effective density of states at 300 K, and can lie under the conductivity mass where a band isn't parabolic.", "Coordinates of k are in the reciprocal axes of the conventional cell.", "The remaining notes are on the crystal's structure and ground state.", "In a crystal of molecules, the gap in r²SCAN+rVV10 was typically 35 to 45% narrower than by G₀W₀ in our tests."], "values": {"electron_mass_mₑ": 5.9, "electron_masses_by_direction_mₑ": {"at 8° from [111]": 3.9, "at 18° from b": 4.8, "at 12° from [10−1]": 23}, "electron_density_of_states_mass_mₑ": 5.3, "effective_density_of_conduction_states_at_300_K_per_cm3": 3e+20, "conduction_bottom_at": "zone-boundary point k = (0.5, −0.5, 0.5)", "distance_to_the_next_conduction_band_eV": 0.2, "hole_mass_mₑ": 22, "hole_masses_by_direction_mₑ": {"at 17° from [1−1−1]": 14, "at 15° from [11−1]": 27, "at 14° from [111]": 37}, "hole_density_of_states_mass_mₑ": 14, "effective_density_of_valence_states_at_300_K_per_cm3": 1.3e+21, "valence_top_at": "zone-boundary point k = (0.5, −0.5, 0.5)", "distance_to_the_next_valence_band_eV": 0.01}, "structure": {"cell": {"a": 6.804, "b": 7.38, "c": 8.944, "alpha": 110.98, "beta": 92.89, "gamma": 110.36}, "sites": [["C", "2i", 0.0691, 0.384, 0.1533], ["C", "2i", 0.1413, 0.7046, 0.3306], ["C", "2i", 0.1541, 0.3933, 0.2985], ["C", "2i", 0.1751, 0.209, 0.3147], ["C", "2i", 0.2021, 0.6053, 0.4154], ["C", "2i", 0.2939, 0.7038, 0.5895], ["C", "2i", 0.4058, 0.0165, 0.8301], ["C", "2i", 0.4167, 0.2372, 0.8781], ["H", "2i", 0.0104, 0.2593, 0.0324], ["H", "2i", 0.1474, 0.8623, 0.3643], ["H", "2i", 0.2576, 0.2366, 0.8548], ["H", "2i", 0.2852, 0.3749, 0.5473], ["H", "2i", 0.3005, 0.9337, 0.8934], ["H", "2i", 0.4373, 0.9889, 0.1494], ["H", "2i", 0.4848, 0.3257, 1.0086], ["H", "2i", 0.4826, 0.6832, 0.1891], ["O", "2i", 0.0609, 0.5715, 0.1723], ["O", "2i", 0.1252, 0.0419, 0.1969], ["O", "2i", 0.2476, 0.2281, 0.4624], ["O", "2i", 0.3166, 0.9028, 0.6558], ["O", "2i", 0.343, 0.6123, 0.6671]], "relaxed_in": "r²SCAN+rVV10", "starting_structure": "a measured one from the Crystallography Open Database"}, "ground_state": {"method": "r²SCAN+rVV10", "program": "dft", "energy_above_hull_meV_per_atom": 225, "magnetic_order": "none"}, "notes_on_the_results": {"notes": ["The remaining notes are on the crystal's structure and ground state.", "Its volume ends 6% smaller than in the measured structure from which it began. The calculation leaves out thermal and zero-point expansion."], "on_the_method": {"known_error": "We have no test on crystals of molecules or on bands as narrow as its electrons' and holes', whose masses depend strongly on the functional, and whose real carriers often hop as small polarons."}}, "run_times": {"this_property": ["r²SCAN+rVV10 single point with band energies, 4 runs (42 atoms, 36 k-points): from 14 s (bands at 290 k-points) to 25 s (bands at 320 k-points) on 16 vCPUs (AMD EPYC), summing to 75 s.", "BoltzTraP2, band interpolation and Boltzmann transport (42 atoms, 6 bands, 336 irreducible k-points): 3 s on 4 vCPUs (AMD EPYC).", "Together these used 20 vCPU-minutes."]}}